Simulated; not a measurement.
{"material": "Fm-3m La(111) on R-3m PdCoO₂(0001)", "family": "joints between two conductors", "design": {"substrate": "PdCoO2", "film": "La Fm-3m", "fit": 1}, "method": "One abrupt interface between two stoichiometric slabs in vacuum, at 0 K, with the film strained to the substrate. Indices are on the axes of each space group's standard setting. Each crystal was relaxed beforehand in r²SCAN+rVV10 in VASP. The learned potential PET-MAD ranked its faces and endings, and with D3 chose the arrangement, and but for magnetic metals and some other magnets set the film's thinning and inner displacements and each slab's far face, which DFT holds as they are. r²SCAN+rVV10 in our DFT code (PAW, 480 eV, dipole correction) relaxed up to 6 Å on each side of the interface, and the same atoms of each slab alone, for up to three pairs of endings. The values are those of the pair with the highest work of separation less the cost of its two cuts, which is the potential's less what the bare slabs gain in DFT.", "check_against_measurements": {"summary": "The works were compared with published values for 30 pairs. The 6 pairs of solid elements, whose values rest on estimated surface energies, were 0.27 J/m² off (root mean square), but the 24 of a metal on a carbide, nitride or boride, mostly measured as liquid drops and then raised by 28% (the median by which the solid metals' calculated surface energies exceed their liquids' measured surface tensions), were 1.3 J/m² too high on average, and their differences hardly beat predicting none (1.15 against 1.26 J/m²). The work functions of 41 faces, nearly all of elements, were 0.31 eV off, and 0.11 eV too low on average. Works between other compounds, and the distance, are unchecked. About a fifth of the library was added after this comparison: most of its magnets, ordered alloys and semimetals, every crystal of over 24 atoms, and those with Pr, Nd or a noble gas.", "properties": {"work of separation": {"bar": "missed, with an error in a change of 1.18 J/m², against a bar of 0.45 and 1.44 for predicting no change", "least_change_taken_as_resolved": "1.45 J/m²"}, "contact potential": {"bar": "missed, with an error in a change of 0.41 eV, against a bar of 0.30 and 0.82 for predicting no change", "least_change_taken_as_resolved": "0.45 eV"}}}, "warnings": ["Nothing tests how far the two crystals would react in time, or whether this interface could be grown. Other faces, endings or oxygen contents can give very different values."], "caution": "Some of these results are doubtful; see the notes after them.", "substrate": {"formula": "PdCoO2", "space_group": "R-3m", "lattice_lengths_A": [2.817, 2.817, 17.74], "face": "(0001)", "cells_in_the_ending": 1, "outer_planes_before_relaxing": "O, Co at 1.0 Å, O at 1.9 Å", "on_the_relaxed_bare_face": "each element's outermost atom lies at a depth of 0.0 Å for O, 0.9 Å for Co and 3.8 Å for Pd", "bare_work_function_eV": 7.89}, "film": {"formula": "La", "space_group": "Fm-3m", "lattice_lengths_A": [5.255, 5.255, 5.255], "face": "(111)", "cells_in_the_ending": 1, "outer_planes_before_relaxing": "La, La at 3.0 Å", "note": "The lattice lengths are the unstrained crystal's, and the bare levels the strained film's.", "bare_work_function_eV": 3.38}, "fit": "4 cells of La(111) on 7 of PdCoO₂(0001), with [1-10] along [41-50], in 48.1 Å² and 72 atoms; the film is strained by +0.3% and +0.3% in the plane and −0.1% along its normal", "values": {"work_of_separation_J_per_m2": 5.48, "shortest_distance_across_A": 2.25, "contact_potential_eV": -4.51}, "standard_errors": {}, "definitions": {"work_of_separation_J_per_m2": "The energy to part the interface into two relaxed slabs, with the film still strained.", "shortest_distance_across_A": "The shortest distance between an atom of the substrate and one of the film.", "contact_potential_eV": "The film's work function less the substrate's, on the bare faces that join."}, "search": ["the learned potential PET-MAD, with D3's dispersion, relaxed 32 placings of 2 pairs of endings, and has a work of separation of 4.97 J/m² for this one", "PdCoO₂ ends, before relaxing and in one cell of its face, in O, Co at 1.0 Å, O at 1.9 Å"], "other_endings": ["in the same DFT with PdCoO₂ ending in Pd, O at 2.0 Å, Co at 3.0 Å, which ranks 0.80 J/m² behind: contact potential −1.14 eV and work of separation 4.70 J/m², with a bare work function of 4.52 eV for PdCoO₂ and La–Pd nearest across (its joined cell's furthest atom, of La, moved 2.32 Å; less sure, for a rearranged joined cell and a rearranged bare slab)"], "bonding": "shortest distance across 2.25 Å (La–O, the film's atom first); contacts within 1.17 times their covalent radii and 0.7 Å of both atoms' shortest: La–O 22.9 per nm² at 2.25–2.94 Å, La–Co 2.1 per nm² at 2.97 Å", "structure": {"cell_A": [[-1.409, 7.319, 0.0], [-5.634, -4.879, 0.0], [0.0, 0.0, 33.6]], "symbols": "Pd O Co O Pd O Co O Pd O Co O Pd O Co O Pd O Co O Pd O Co O Pd O Co O Pd O Co O Pd O Co O Pd O Co O Pd O Co O Pd O Co O Pd O Co O Pd O Co O La La La La La La La La La La La La La La La La", "substrate_atoms": 56, "positions_from_the_learned_potential_A": [[-5.62, 0.01, 6.63], [-5.64, 0.0, 8.69], [-2.82, -1.62, 9.63], [-4.23, -0.81, 10.59], [-4.23, -0.81, 12.58], [-4.23, -0.81, 14.59], [-4.23, -2.43, 15.51], [-2.83, -1.62, 16.69], [-5.62, -4.87, 6.63], [-0.0, 0.0, 8.69], [-4.23, 0.82, 9.63], [-5.64, 1.63, 10.59], [-5.63, 1.63, 12.58], [-5.64, 1.63, 14.6], [-5.65, 0.0, 15.52], [-4.23, 0.81, 16.68], [-4.22, 2.45, 6.63], [-4.23, 2.44, 8.69], [-1.41, 0.82, 9.63], [-2.82, 1.63, 10.59], [-2.83, 1.62, 12.57], [-2.84, 1.6, 14.57], [-2.83, -0.01, 15.53], [-1.38, 0.83, 16.48], [-4.22, -2.43, 6.63], [-4.23, -2.44, 8.69], [-2.82, 3.26, 9.63], [-4.23, 4.07, 10.59], [-4.23, 4.06, 12.58], [-4.22, 4.07, 14.59], [-4.23, 2.44, 15.53], [-2.8, 3.19, 16.54], [-1.4, 2.45, 6.63], [-1.41, 2.44, 8.69], [-5.64, 3.26, 9.63], [-5.64, -3.25, 10.59], [-5.63, -3.25, 12.56], [-5.62, -3.25, 14.55], [-0.01, 0.0, 15.51], [-5.65, 3.3, 16.57], [-2.81, 4.89, 6.63], [-2.82, 4.88, 8.69], [-5.64, -1.62, 9.63], [-1.41, 4.07, 10.59], [-1.41, 4.07, 12.57], [-1.43, 4.09, 14.56], [-1.42, 2.43, 15.47], [-5.69, -1.62, 16.48], [-2.81, 0.01, 6.63], [-2.82, 0.0, 8.69], [-1.41, 5.69, 9.63], [-1.41, -0.81, 10.59], [-1.42, -0.82, 12.57], [-1.43, -0.82, 14.59], [-2.83, 4.88, 15.52], [-1.42, 5.7, 16.62], [-1.68, 4.43, 26.97], [-5.18, -0.03, 24.18], [-0.38, 0.12, 21.07], [-2.79, 4.5, 18.43], [-0.97, 0.78, 26.97], [-4.48, -3.69, 24.18], [-1.04, 3.7, 21.12], [-2.33, 0.81, 18.49], [-4.5, 2.0, 26.97], [-2.36, 2.4, 24.18], [-3.17, -2.36, 21.11], [-5.68, 1.83, 18.36], [-3.79, -1.66, 26.97], [-1.66, -1.25, 24.18], [-3.87, 1.3, 21.13], [-4.76, -1.85, 18.48]], "relaxed_positions_A": [[-5.62, 0.01, 6.63], [-5.64, 0.0, 8.69], [-2.82, -1.62, 9.63], [-4.23, -0.81, 10.59], [-4.23, -0.81, 12.58], [-4.23, -0.81, 14.59], [-4.22, -2.44, 15.51], [-2.82, -1.64, 16.64], [-5.62, -4.87, 6.63], [-0.0, 0.0, 8.69], [-4.23, 0.82, 9.63], [-5.64, 1.63, 10.59], [-5.63, 1.63, 12.58], [-5.63, 1.63, 14.6], [-5.63, 0.0, 15.54], [-4.21, 0.82, 16.64], [-4.22, 2.45, 6.63], [-4.23, 2.44, 8.69], [-1.41, 0.82, 9.63], [-2.82, 1.63, 10.59], [-2.82, 1.62, 12.58], [-2.83, 1.61, 14.59], [-2.82, -0.01, 15.54], [-1.38, 0.81, 16.5], [-4.22, -2.43, 6.63], [-4.23, -2.44, 8.69], [-2.82, 3.26, 9.63], [-4.23, 4.07, 10.59], [-4.22, 4.06, 12.58], [-4.21, 4.06, 14.59], [-4.22, 2.44, 15.55], [-2.8, 3.22, 16.55], [-1.4, 2.45, 6.63], [-1.41, 2.44, 8.69], [-5.64, 3.26, 9.63], [-5.64, -3.25, 10.59], [-5.63, -3.26, 12.57], [-5.62, -3.26, 14.56], [0.0, -0.0, 15.52], [-5.65, 3.29, 16.57], [-2.81, 4.89, 6.63], [-2.82, 4.88, 8.69], [-5.64, -1.62, 9.63], [-1.41, 4.07, 10.59], [-1.41, 4.07, 12.57], [-1.41, 4.08, 14.58], [-1.41, 2.43, 15.5], [-5.66, -1.63, 16.5], [-2.81, 0.01, 6.63], [-2.82, 0.0, 8.69], [-1.41, 5.69, 9.63], [-1.41, -0.81, 10.59], [-1.41, -0.82, 12.58], [-1.42, -0.82, 14.59], [-2.82, 4.87, 15.53], [-1.42, 5.68, 16.6], [-2.47, 5.16, 27.22], [-5.98, 0.69, 24.43], [-0.46, 0.2, 21.49], [-2.8, 4.54, 18.48], [-1.77, 1.5, 27.22], [-5.27, -2.97, 24.43], [-0.98, 3.72, 21.5], [-2.35, 0.89, 18.54], [-5.29, 2.72, 27.22], [-3.16, 3.13, 24.43], [-3.08, -2.34, 21.19], [-5.69, 1.82, 18.39], [-4.59, -0.94, 27.22], [-2.46, -0.53, 24.43], [-4.04, 1.37, 21.18], [-4.71, -1.89, 18.52]], "largest_force_eV_per_A": 0.076}, "notes_on_the_results": {"warnings": ["Alone, the slab of La has rearranged, moving an atom of La by 2.1 Å. Its bare levels are that slab's, and the work is measured against it."]}, "run_times": ["structure search with the learned potential PET-MAD and D3 (72 atoms): 135 s on 16 vCPUs (Intel Xeon).", "r²SCAN+rVV10 relaxation of a slab in our DFT code (72 atoms): 3,042 s on 16 vCPUs (AMD EPYC).", "r²SCAN+rVV10 single point of a slab in our DFT code, 2 runs (16 to 72 atoms): 82 to 781 s each on 16 vCPUs (AMD EPYC).", "r²SCAN+rVV10 relaxation of a slab in our DFT code, 4 runs (56 to 72 atoms): 66 to 1,061 s each on 16 vCPUs (AMD EPYC, Intel Xeon).", "r²SCAN+rVV10 single point of a slab in our DFT code, 3 runs (56 to 72 atoms): 66 to 194 s each on 16 vCPUs (AMD EPYC).", "r²SCAN+rVV10 relaxation of a slab in our DFT code (16 atoms): 693 s on 16 vCPUs (Intel Xeon)."]}